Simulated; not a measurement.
{"formula": "CdCoF6", "space_group": "R-3", "property": "electric field gradients and quadrupole couplings", "method": {"name": "r²SCAN+U (U = 2.3 eV on Co)", "program": "dft", "known_error": "In our tests on 74 crystals, none a known magnet or with a U, 83 quadrupole couplings lay typically 10% from the measured ones, but small ones can be far off, and in four salts with nearly degenerate d orbitals Fe's Mössbauer splittings were mostly 1.6 to 3 times too large."}, "notes": ["The gradients are for atoms at rest. Vzz is the tensor's principal value of largest size. A coupling is the size of eQVzz/h, for the isotope's tabulated quadrupole moment Q (Stone, IAEA, INDC(NDS)-0833, 2021).", "The gradients are those of the magnetic state, whose order, uneven filling of the orbitals or slight distortion can give a site a gradient or an asymmetry that the structure's symmetry forbids. Where it makes a site's atoms differ, the largest is given. An NQR line leaves out the hyperfine field of that order, which would split it.", "The remaining notes are on the crystal's structure and ground state.", "In our tests on five chlorides and bromides, the gap in r²SCAN with a U was up to 1.5 eV too narrow. We have tested no fluoride, whose gap may be several eV too narrow.", "r²SCAN+U can choose the wrong magnetic order, or give one to a crystal that really has none."], "caution": "The crystal's structure or ground state is in some doubt; see the notes after the results.", "structure": {"cell": {"a": 5.021, "c": 13.726}, "sites": [["Cd", "3a", 0, 0, 0], ["Co", "3b", 0, 0, 0.5], ["F", "18f", 0.0145, 0.2982, 0.4253]], "relaxed_in": "r²SCAN+U (U = 2.3 eV on Co)", "starting_structure": "a calculated one, made by putting other elements into a structure from the Materials Project or the Crystallography Open Database and relaxing it with the learned potential PET-OMat"}, "values": {"sites": {"Cd": {"Vzz_1e21_V_per_m2": -0.5, "asymmetry": 0.0}, "Co": {"Vzz_1e21_V_per_m2": 14.4, "asymmetry": 0.0, "Vzz_axis": "along c", "isotope": "59Co", "quadrupole_coupling_size_MHz": 146, "highest_NQR_line_MHz": 31.3}, "F": {"Vzz_1e21_V_per_m2": 19.1, "asymmetry": 0.12}}}, "ground_state": {"method": "r²SCAN+U", "program": "dft", "energy_above_hull_meV_per_atom": 0, "magnetic_order": "antiferromagnetic", "kind_of_order_is_decided_in_this_method": false}, "notes_on_the_results": {"notes": ["By Löwdin's projections, Co's d orbitals hold 6.80 electrons, and dxy + dx²−y² − (dxz + dyz)/2 − dz² is +0.45, with z along the axis of Vzz. These counts move charge from anions to cations, so they compare only between sites with like neighbours, and to about 0.03 electron. A positive imbalance makes Vzz more positive, but uneven p orbitals, which aren't counted, often outweigh it.", "The remaining notes are on the crystal's structure and ground state.", "The magnetic order is undecided, since the lowest states are too close to rank with confidence.", "The gap depends on the order: in r²SCAN+U and on the same k-points, another state, with a net moment of 1.0 μB per formula unit, has a gap that is 0.08 eV narrower.", "The electrons with a U may settle in several states, and this is the lowest that a search found in this cell."]}, "run_times": {"this_property": ["r²SCAN+U single point with electric field gradients (16 atoms, 256 k-points, spin-polarised): 10 s on 16 vCPUs (AMD EPYC).", "r²SCAN+U single point (16 atoms, 256 k-points, spin-polarised): 15 s on 16 vCPUs (AMD EPYC).", "Together these used 6.7 vCPU-minutes."]}}